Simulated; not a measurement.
{"formula": "Bi2InSe4", "space_group": "R-3m", "property": "electron–phonon coupling and superconductivity", "method": {"name": "An attempt at harmonic phonons and their coupling to the electrons by linear response in r²SCAN, without spin–orbit coupling", "program": "dft", "known_error": "In our tests, several metals that have been made had an imaginary phonon in PBEsol, and of the 48 that didn't, three had one in r²SCAN."}, "notes": ["The second relaxation and the linear response have no dispersion forces."], "structure": {"cell": {"a": 4.154, "c": 38.913}, "sites": [["Bi", "6c", 0, 0, 0.4261], ["In", "3a", 0, 0, 0], ["Se", "6c", 0, 0, 0.1322], ["Se", "6c", 0, 0, 0.2917]], "relaxed_in": "r²SCAN+rVV10", "starting_structure": "a calculated one from the Alexandria database"}, "values": {"electron_phonon_coupling_lambda": null, "superconducting_temperature_K": null}, "ground_state": {"method": "r²SCAN+rVV10", "program": "dft", "energy_above_hull_meV_per_atom": 65, "magnetic_order": "none"}, "notes_on_the_results": {"notes": ["No value is given. In r²SCAN it has an imaginary harmonic phonon, of 7.0i meV at q = (0, 0.5, 1) in the reciprocal axes of the cell that is given. The crystal may distort, or be held by its atoms' own motion, or the functional may be wrong. In that phonon, Se has 88% of the atoms' mean square displacement and Bi 12%. That displacement is 80% in the plane of a and b and 20% along c. Of the mean square motion between Se and its nearest neighbours (Bi and In), 48% is along the bonds and the rest across them. For the linear response, the crystal was first relaxed again in r²SCAN, where its volume is 3.5% larger and its atoms move by up to 0.11 Å. Spin–orbit coupling is left out, which may matter with Bi."]}, "run_times": {"this_property": ["r²SCAN single point (7 atoms, 64 k-points): 7 s on 4 vCPUs (Intel Xeon).", "r²SCAN relaxation, 2 runs (7 atoms): 20 s (256 k-points, 6 steps) and 36 s (432 k-points, 5 steps) on 4 vCPUs (Intel Xeon).", "r²SCAN DFPT electron–phonon coupling with its ground state, Boltzmann resistivity and Eliashberg equations, stopped early after an imaginary phonon (7 atoms, 128 k-points, 16-point q-mesh): 43 s on 60 vCPUs (Intel Xeon).", "Together these used 47 vCPU-minutes."]}}